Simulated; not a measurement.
{"formula": "LaPdSb", "space_group": "P6_3/mmc", "property": "Mössbauer parameters", "of": {"nucleus": "121Sb"}, "method": {"name": "r²SCAN+rVV10", "program": "dft", "known_error": "In our tests its isomer shifts missed 16 measured ones by 0.5 mm/s on average, and its quadrupole couplings missed 83 measured ones of various elements, three of them Sb's, by 10% in the median."}, "notes": ["The parameters are for atoms at rest. The coupling is eQVzz, for a tabulated quadrupole moment Q of −543 mb (Stone, IAEA, INDC(NDS)-0833, 2021).", "The isomer shift is against InSb, from the density at the nucleus by a straight line that is fitted to measured shifts. In our tests that line put InSb itself at +0.47 mm/s, and not at zero. How well it ranks similar crystals hasn't been tested.", "Spin–orbit coupling is left out, which can move the gradients at and beside Sb. In our tests it moved some heavy elements' by next to nothing, and Bi's in Bi₂Se₃ by over half."], "values": {"sites": {"Sb": {"isomer_shift_mm_per_s": 2.01, "quadrupole_coupling_mm_per_s": 4.14, "Vzz_1e21_V_per_m2": -9.43, "asymmetry": 0, "Vzz_axis": "along c"}}}, "structure": {"cell": {"a": 4.612, "c": 8.206}, "sites": [["La", "2a", 0, 0, 0], ["Pd", "2c", "1/3", "2/3", 0.25], ["Sb", "2d", "1/3", "2/3", 0.75]], "relaxed_in": "r²SCAN+rVV10", "starting_structure": "a calculated one from the Materials Project"}, "ground_state": {"method": "r²SCAN+rVV10", "program": "dft", "energy_above_hull_meV_per_atom": 0, "magnetic_order": "none"}, "notes_on_the_results": {"notes": ["By Löwdin's projections, Sb's valence shell holds 1.49 s and 3.84 p electrons, of which the p orbital along the axis of Vzz holds 1.36 electrons, and the two across it 1.24 each on average. These counts move charge from anions to cations, so they compare only between sites with like neighbours, and to about 0.03 electron. So small an imbalance says little about the gradient. In a few test crystals an s electron was worth about −19 mm/s of shift, and a p electron +1."]}, "run_times": {"this_property": ["r²SCAN+rVV10 single point with electric field gradients (6 atoms, 3,240 k-points): 16 s on 16 vCPUs (AMD EPYC).", "r²SCAN+rVV10 single point with electric field gradients (6 atoms, 1,568 k-points): 11 s on 4 vCPUs (AMD EPYC).", "r²SCAN+rVV10 single point (6 atoms, 726 k-points): 9 s on 4 vCPUs (AMD EPYC).", "Together these used 5.6 vCPU-minutes."]}}